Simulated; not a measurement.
{"formula": "Mo2Te3Se", "space_group": "P3m1", "property": "infrared spectrum", "method": {"name": "r²SCAN+rVV10, from the harmonic vibrations at Γ and the Born charges, with the response to a field in r²SCAN", "program": "dft", "known_error": "In our tests of r²SCAN on 200 measured infrared and Raman lines of 41 crystals, half of the frequencies were within 1.6% and nine in ten within 7%, soft ones worst, but no intensity was compared with a measurement."}, "notes": ["By symmetry, the optical modes are 5A1 + 5E, seen in both Raman and infrared spectra.", "Only a few kinds of bond are examined in naming a mode's motion, so it may also stretch others.", "The lines are at their harmonic, transverse frequencies. Stability away from Γ wasn't calculated. Intensities are areas, averaged over directions and for a mole of the formula as it's written. A relative one has the largest as 100. Brackets give the direction of the field that is absorbed. Only the main shares of the kinetic energy are given.", "The values leave out spin–orbit coupling.", "The remaining notes are on the crystal's structure and ground state.", "Without spin–orbit coupling, a narrow gap in r²SCAN+rVV10 of a compound of Sb, Te, Hg or Tl can be too wide as well as too narrow."], "caution": "The crystal's structure or ground state is in some doubt; see the notes after the results.", "structure": {"cell": {"a": 3.481, "c": 13.903}, "sites": [["Mo", "1a", 0, 0, 0], ["Mo", "1b", "1/3", "2/3", 0.4844], ["Te", "1a", 0, 0, 0.3535], ["Te", "1a", 0, 0, 0.6149], ["Te", "1b", "1/3", "2/3", 0.8683], ["Se", "1b", "1/3", "2/3", 0.114]], "relaxed_in": "r²SCAN+rVV10", "starting_structure": "a calculated one from the Materials Project"}, "values": {"infrared_active_lines": 10, "strongest_line_cm-1": 241, "its_intensity_km_per_mol": 281, "total_intensity_km_per_mol": 490, "highest_polar_longitudinal_frequency_cm-1": 319, "lines": [{"frequency_cm-1": 24, "symmetry": "E (⊥ c)", "relative_intensity": 0, "raman_active": true, "kinetic_energy": "Te 57%, Mo 29%"}, {"frequency_cm-1": 39, "symmetry": "A1 (∥ c)", "relative_intensity": 0, "raman_active": true, "kinetic_energy": "Te 56%, Mo 30%"}, {"frequency_cm-1": 120, "symmetry": "E (⊥ c)", "relative_intensity": 0, "raman_active": true, "kinetic_energy": "Te 100%"}, {"frequency_cm-1": 138, "symmetry": "E (⊥ c)", "relative_intensity": 7, "raman_active": true, "kinetic_energy": "Te 50%, Se 46%"}, {"frequency_cm-1": 176, "symmetry": "A1 (∥ c)", "relative_intensity": 0, "raman_active": true, "kinetic_energy": "Te 100%"}, {"frequency_cm-1": 203, "symmetry": "A1 (∥ c)", "relative_intensity": 0, "raman_active": true, "kinetic_energy": "Te 51%, Se 44%"}, {"frequency_cm-1": 241, "symmetry": "E (⊥ c)", "relative_intensity": 100, "raman_active": true, "kinetic_energy": "Mo 73%, Te 27%", "motion": "stretches Mo–Te"}, {"frequency_cm-1": 257, "symmetry": "E (⊥ c)", "relative_intensity": 53, "raman_active": true, "kinetic_energy": "Mo 64%, Se 28%", "motion": "stretches Mo–Se and Mo–Te"}, {"frequency_cm-1": 294, "symmetry": "A1 (∥ c)", "relative_intensity": 8, "raman_active": true, "kinetic_energy": "Mo 72%, Te 27%", "motion": "stretches Mo–Te"}, {"frequency_cm-1": 318, "symmetry": "A1 (∥ c)", "relative_intensity": 6, "raman_active": true, "kinetic_energy": "Mo 63%, Se 30%", "motion": "stretches Mo–Se and Mo–Te"}]}, "ground_state": {"method": "r²SCAN+rVV10", "program": "dft", "energy_above_hull_meV_per_atom": 21, "magnetic_order": "none"}, "notes_on_the_results": {"notes": ["The Born charges, as means over directions and each element's atoms, are −2.24 for Mo, 1.29 for Te and 0.61 for Se. A line's dipole needn't follow from the mean Born charges, since their principal values run from −3.18 to −1.21 for Mo and from 0.43 to 1.65 for Te.", "The remaining notes are on the crystal's structure and ground state.", "Learned potentials relaxed some other structures of this formula and put them higher, and DFT didn't calculate them, so one may still be lower."]}, "run_times": {"this_property": ["r²SCAN+rVV10 finite-difference Γ-point phonons with their ground state (6 atoms, 225 k-points): 35 s on 16 vCPUs (AMD EPYC).", "r²SCAN DFPT permittivity and Born charges with their ground state (6 atoms, 225 k-points, further k-points of its own for the field's response): 53 s on 4 vCPUs (Intel Xeon 6975P-C).", "Together these used 13 vCPU-minutes."]}}